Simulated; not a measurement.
{"formula": "Sr4Ru4O11", "space_group": "P1", "property": "lattice thermal conductivity", "of": {"temperature_K": 600}, "method": {"name": "the phonons' Boltzmann equation with three-phonon, four-phonon and isotope scattering but none by electrons or spins, and wave-like tunnelling between branches, on forces from r²SCAN", "program": "The DFT code, phono3py 4.13 and FourPhonon 1.3, with our own scripts for the force constants", "known_error": "In our tests near 300 K, some in PBEsol, crystals that were too anharmonic for this method or had imaginary modes came out at 0.3 to 4 times the measured value."}, "notes": ["The crystal is taken as perfectly ordered, and any mixing of its elements on one kind of site, as in a solid solution, would usually lower the conductivity, and greatly if their masses differ widely.", "An element's sites are numbered in the order in which the structure lists them.", "The supercells' electrons are smeared by 0.2 eV, which weakens any anomaly that comes from the Fermi surface.", "Wavevectors q are in the reciprocal axes of the conventional cell.", "The remaining notes are on the crystal's structure and ground state.", "Without a U, r²SCAN can turn an insulating oxide or halide with moments into a metal.", "r²SCAN can give a metal moments that are too large, or that the real one lacks, and can choose the wrong order."], "caution": "Some of these results are doubtful; see the notes after them.", "structure": {"cell": {"a": 5.564, "b": 5.57, "c": 7.833, "alpha": 90.31, "beta": 89.63, "gamma": 90.47}, "sites": [["Sr", "1a", 0, 0, 0], ["Sr", "1a", 0.0138, -0.0119, 0.498], ["Sr", "1a", 0.4761, 0.4753, 1.0025], ["Sr", "1a", 0.4897, 0.4635, 0.4961], ["Ru", "1a", -0.0152, 0.4887, 0.749], ["Ru", "1a", -0.0143, 0.4842, 0.249], ["Ru", "1a", 0.4969, 0.973, 0.2493], ["Ru", "1a", 0.5064, 0.9667, 0.7492], ["O", "1a", -0.0589, 0.456, 0.9945], ["O", "1a", 0.2116, 0.7582, 0.2155], ["O", "1a", 0.24, 0.736, 0.7885], ["O", "1a", 0.2686, 0.2562, 0.2507], ["O", "1a", 0.2418, 0.2404, 0.7477], ["O", "1a", 0.4692, 0.9271, 0.5036], ["O", "1a", 0.542, 0.0052, 0.9952], ["O", "1a", 0.7027, 0.69, 0.2473], ["O", "1a", 0.7473, 0.2226, 0.7098], ["O", "1a", 0.7705, 0.1983, 0.2827], ["O", "1a", 1.0118, 0.5334, 0.5034]], "relaxed_in": "r²SCAN", "starting_structure": "a calculated one from the Open Quantum Materials Database"}, "values": {"conductivity_W_per_m_K": null}, "ground_state": {"method": "r²SCAN", "program": "dft", "energy_above_hull_meV_per_atom": 98, "magnetic_order": "ferromagnetic"}, "notes_on_the_results": {"notes": ["The conductivity isn't settled, since at 600 K the calculated widths of its phonons are on average 11.9% of their frequencies, and we trust this perturbation theory only up to 8%. The fitted force constants give no imaginary phonon.", "The solution itself came to 1.18 W/(m K), as a mean over directions. That and the figures below may be far off, and count as no values. In our tests, crystals that were too anharmonic mostly came out at 0.4 to 0.9 times their measured conductivities, but CuI at 4 times. The force constants were fitted to the forces in 296 randomly displaced supercells, without the long-range forces of Born charges, which need a gap.", "By direction, the solution came to 1.17 W/(m K) along a, 1.19 along b and 1.18 along c, and its principal values are 1.09, 1.19 and 1.26. The lowest lies 46° from a.", "The forces are those of the ferromagnetic state that was calculated, at 0 K. Heat that the spins carry is left out, and so is their scattering of phonons. That scattering would lower the lattice's part, above all where the spins are disordered. In r²SCAN the crystal has no gap, or one of under 0.1 eV. Heat that electrons carry, which is most of a good metal's, is left out, and so is their scattering of phonons. In our test, InAs, InSb and black phosphorus, whose calculated gaps are under 0.1 eV, came within 13% of their measured conductivities. Cu, TiC and θ-TaN came within 15% of the lattice's part in published calculations that have that scattering, but W was 4 times as high. Al was about 2 to 3.5 times as high as published even without it. TiN, HfN, TaC and NbC, which were checked for their high values, were 4 to 9 times as high as published lattice parts.", "The heat capacity is 3.08 MJ/(m³ K). In displacements as large as classical thermal motion's, the cubic forces are 26% of the harmonic ones. The strongest bonds set that figure, which says little of a loosely held atom. Over all the modes, most of which carry little heat, the phonons' widths are on average 11.9% of their frequencies. Four-phonon collisions make 26% of the scattering of those that carry the heat.", "Half of the heat is carried by phonons below 115 cm⁻¹, and nine tenths below 575, in a spectrum that reaches 674 and whose widest gap runs from 468 to 521. Half is carried by free paths of over 0.70 nm, in modes that hold 4.3% of the heat capacity. Half is carried by phonons that are faster than 2.4 km/s, and half by those that live longer than 0.41 ps. These medians follow whichever modes still carry the heat, so more scattering can raise them.", "By frequency, in steps of 100 cm⁻¹ from zero, the shares of the heat are 48, 18, 8, 4, 4 and 13%, with 4% above 600. By branch, counted from the lowest at each wavevector, the first 6 carry 12, 27, 4, 3, 2 and 1%, and the other 51 together 51%.", "These are the 8 modes with the largest shares of the heat on this mesh of 405 wavevectors, each with its number of equivalent wavevectors, its frequency, speed and lifetime, and their joint share: branch 2 at q = (0, 1/9, 0), ×2, 22 cm⁻¹, 3.2 km/s, 9.5 ps, 2.7%; branch 2 at q = (1/9, 0, 0), ×2, 22 cm⁻¹, 3.3 km/s, 8.2 ps, 2.4%; branch 2 at q = (1/9, 1/9, 0), ×2, 32 cm⁻¹, 3.3 km/s, 8.0 ps, 2.1%; branch 2 at q = (1/9, −1/9, 0), ×2, 25 cm⁻¹, 2.9 km/s, 5.1 ps, 1.1%; branch 2 at q = (1/9, −1/9, 1/5), ×2, 39 cm⁻¹, 2.9 km/s, 4.6 ps, 1.0%; branch 2 at q = (0, 1/9, −1/5), ×2, 40 cm⁻¹, 3.7 km/s, 2.2 ps, 0.9%; branch 2 at q = (1/9, 0, 1/5), ×2, 39 cm⁻¹, 3.6 km/s, 2.1 ps, 0.8%; branch 1 at q = (1/9, 0, 0), ×2, 19 cm⁻¹, 3.0 km/s, 3.2 ps, 0.8%. The modes nearest Γ also stand for the longer waves that the mesh misses, so their shares, and those of the lowest frequencies, depend on the mesh. The four-phonon rates are sampled at random, so the lifetime and share of a mode that is scattered mostly that way can be far off.", "It would be 18% higher without four-phonon scattering, the same with one isotope of each element, and the same by relaxation times, which treat every collision as resisting the flow. Tunnelling between modes gives 58% of it, or 0.69 W/(m K), which is left out of the shares of the heat above. Our own correction for the longest sound waves, which phono3py's mesh samples poorly, gives 3% of the conductivity. In grains of 100 nm, whose walls scatter every phonon, it is 1.16 W/(m K), or 98% as much. That includes 0.69 W/(m K) of tunnelling, which was calculated again with the walls' scattering added to the modes' widths. Of the heat in those grains, tunnelling aside, half is carried below 128 cm⁻¹ and nine tenths below 576, and the lowest three branches carry 41%. Tunnelling isn't calculated again for the mean values without four-phonon scattering and with one isotope of each element, but is held at 0.69 W/(m K).", "By the fitted force constants, the lowest optical mode at Γ is 51 cm⁻¹, with 61% of its kinetic energy on O (15% on O8) and 39% on Sr (13% on Sr1 and 11% on Sr2); and the lowest mode of the waves that double the cell, at q = (1/2, 1/2, 0), is 21 cm⁻¹, with 56% of its kinetic energy on O (11% on O8) and 44% on Sr (16% on Sr3 and 12% on Sr4). Under 40 cm⁻¹ the fit can be off by tens of cm⁻¹, and can hide a weak instability. A mode can be low because its atoms are heavy, so these shares needn't show which atom is held most loosely.", "At 600 K its phonons are strongly damped. Heat then also shifts their frequencies, which is left out, and can change the value by a third or more.", "A separate calculation of its harmonic spectrum, by frozen waves, found no imaginary mode at its own wavevectors.", "The remaining notes are on the crystal's structure and ground state.", "The crystal's relaxation moved far from the starting structure.", "The crystal's structure is within 0.1 Å of space group C2.", "Another structure of this formula, one built by analogy with a form of Sr₄Fe₄O₁₁, in space group Cmmm, lies 8 meV per atom below the crystal.", "The ground state leaves out spin–orbit coupling, which is strong on Ru, and can change or remove the moments, and with them the order and any gap."]}, "run_times": {"this_property": ["Drawing of randomly displaced supercells: 6 s on 4 vCPUs (AMD EPYC).", "r²SCAN single point, 300 runs (spin-polarised): from 40 s (57 atoms, 30 k-points) to 8.7 min (95 atoms, 48 k-points) on 16 vCPUs, summing to 14 h.", "phono3py and FourPhonon, phonon Boltzmann transport with three-phonon scattering and randomly sampled four-phonon processes, after a fit of force constants to given forces (19 atoms, 405 three-phonon q-points): 51 min on 32 vCPUs (Intel Xeon).", "Together these used 245 vCPU-hours."]}}